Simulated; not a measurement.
{"formula": "LaAgAuSn", "space_group": "F-43m", "property": "Mössbauer parameters", "of": {"nucleus": "197Au"}, "method": {"name": "r²SCAN", "program": "dft", "known_error": "In our tests on ten salts, and no alloy, its splittings missed the measured ones by 0.4 mm/s on average, and by as much where they were small."}, "notes": ["The parameters are for atoms at rest. They are calculated with harder PAW data than usual. Velocities are for the γ ray of 77.3 keV.", "The line was fitted to shifts from −1.47 to +2.45 mm/s, so one outside that range may be further off.", "The values leave out spin–orbit coupling."], "structure": {"cell": {"a": 7.216}, "sites": [["La", "4a", 0, 0, 0], ["Ag", "4c", 0.25, 0.25, 0.25], ["Au", "4d", 0.75, 0.75, 0.75], ["Sn", "4b", 0.5, 0.5, 0.5]], "relaxed_in": "r²SCAN", "starting_structure": "a calculated one from the Alexandria database"}, "values": {"sites": {"Au": {"isomer_shift_mm_per_s": null, "quadrupole_splitting_mm_per_s": 0}}}, "ground_state": {"method": "r²SCAN", "program": "dft", "energy_above_hull_meV_per_atom": 140, "magnetic_order": "none"}, "notes_on_the_results": {"notes": ["At Au the isomer shift comes out as +5.05 mm/s.", "By Löwdin's projections, Au's d orbitals hold 9.63 electrons. These counts move charge from anions to cations, so they compare only between sites with like neighbours, and to about 0.03 electron.", "The isomer shift is against a source in Pt, from the density at the nucleus by a straight line that is fitted to the measured shifts of 12 sites. It misses those by nearly a fifth of their range, so the shift isn't given as a value."]}, "run_times": {"this_property": ["r²SCAN single point with electric field gradients, 2 runs (4 atoms, 800 eV cutoff): 43 s (16×16×16 k-mesh) and 1.9 min (22×22×22 k-mesh) on 4 vCPUs (AMD EPYC).", "r²SCAN single point (4 atoms, 13×13×13 k-mesh): 18 s on 4 vCPUs (AMD EPYC).", "Together these used 11 vCPU-minutes."]}}